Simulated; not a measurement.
{"formula": "Rb3Cr(O2)4", "space_group": "I-42m", "property": "Bader charges", "method": {"name": "r²SCAN, with Bader's analysis of the density", "program": "our DFT code", "known_error": "In our tests on over 100 crystals, our DFT code's and VASP's mean charges of an element differed by 0.01 e in the median, and by about 0.3 e at most, in perchlorates, where our DFT code's match a calculation with all the electrons."}, "notes": ["A Bader charge is not an oxidation state: in a salt it's usually smaller, and in an alloy it also counts how the atoms share the space.", "Our own script averages the atoms' charges, and gives any maximum of the density on a bond between two like atoms of a non-metal or metalloid to those atoms.", "The remaining notes are on the crystal's structure and ground state.", "r²SCAN can choose the wrong magnetic order, or give one to a crystal that really has none."], "caution": "The crystal's structure or ground state is in some doubt; see the notes after the results.", "structure": {"cell": {"a": 6.979, "c": 7.793}, "sites": [["Rb", "2a", 0, 0, 0], ["Rb", "4d", 0, 0.5, 0.25], ["Cr", "2b", 0, 0, 0.5], ["O", "8i", 0.1288, 0.1288, 0.3245], ["O", "8i", 0.1976, 0.1976, 0.4862]], "relaxed_in": "r²SCAN", "starting_structure": "a calculated one from the Materials Cloud three-dimensional crystals database, as copied in the data set Massive Atomic Diversity"}, "values": {"mean_charges_e": {"Rb": 0.89, "Cr": 2.05, "O": -0.59}, "mean_basin_volumes_Å3": {"Rb": 24.9, "Cr": 6.3, "O": 13.6}}, "ground_state": {"method": "r²SCAN", "program": "our DFT code", "energy_above_hull_meV_per_atom": 231, "magnetic_order": "ferromagnetic", "kind_of_order_is_decided_in_this_method": false}, "notes_on_the_results": {"notes": ["The remaining notes are on the crystal's structure and ground state.", "The magnetic order is undecided, since the lowest states are too close to rank with confidence.", "The gap depends on the order: in r²SCAN and on the same k-points, another state, with opposed spins and no net moment, has a gap that is 0.06 eV wider.", "Without a U, the gap in r²SCAN of a compound with moments on an open d shell can be several times too narrow."]}, "run_times": {"this_property": ["Our DFT code, r²SCAN single point with Bader charges (12 atoms, 192 k-points, spin-polarised): 71 s on 4 vCPUs (Intel Xeon)."]}}